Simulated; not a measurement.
{"property": "adsorption energy", "adsorbate": "HfCp2Me2", "adsorbate_name": "bis(cyclopentadienyl)dimethylhafnium", "adsorbate_formula": "C12H16Hf", "surface": "Ru(0001), with a quarter layer of O in hcp hollows (2×2)", "series": ["Adsorption of compounds of Hf on Ru(0001), with a quarter layer of O in hcp hollows (2×2), changing the ligands", "Adsorption of HfCp2Me2 on metals with adsorbed O, changing the metal, with its usual cover of O", "Adsorption of HfCp2Me2 on the metals, nitrides and oxides that meet in selective deposition, changing the surface", "Adsorption of HfCp2Me2 on Ru(0001), changing how the surface is ended"], "definition": "The energy of the slab with one adsorbate, less those of the relaxed clean slab and the free adsorbate, so that a negative one means binding. It has no zero-point, thermal or spin–orbit term.", "method": "Plane-wave PAW DFT, with a dipole correction and Gaussian smearing of 0.2 eV, extrapolated to none. r²SCAN+rVV10 relaxed the slabs at a cutoff of 570 eV with a shifted 2×2 mesh, and their energies are single points with a shifted 3×3 mesh. rev-vdW-DF2 and vdW-DF2 each relaxed the lowest structure and its references again, with no search of its own (so a looser form may be lower in it) and with the slab scaled to its own lattice, at 510 eV (570 for vdW-DF2). The free adsorbate is in a box, at Γ with 0.01 eV of smearing, relaxed from a conformer that the learned potential OrbMol chose. The DFT code's cutoffs are the middle of a smooth edge, and its single points have its search for lower electronic states. The slab's runs have no spin.", "slab": "The slab was cut from the bulk crystal, with 4 atomic layers. The lowest 2 are held at the bulk's places. Its cell has 64 Ru and 4 O, and one adsorbate on one side, which is 0.99 per nm².", "search": "The learned potential PET-MAD with D3 and another learned potential proposed poses from 240 starts and 48 further moves. DFT took a few steps in 17 trials, and went on to relax 7. The search was for the whole molecule, and didn't look for its reactions, whose products may lie much lower. A further search with PET-MAD, from 80 more starts, let the molecule's ligands slip on its metal, and DFT's trials include its best whole poses. Starts were put in contact, so a barrier may lie between the gas and a structure here.", "known_errors": "This sort of face wasn't checked against measurements. On others r²SCAN+rVV10 mostly bound small adsorbates too strongly, with mean errors of 23% for atoms, radicals and CO on bare metals, 31% for other molecules there and 41% on bare conducting compounds. Against the RPA on its own structures, on Cu, Ru, Mo and TiN, r²SCAN+rVV10 bound molecules more strongly by 0.42 eV on average (44%, in 38 cases), and atoms and radicals by 0.45 eV (12%, in 17). rev-vdW-DF2 did so by 21% and 13%. In 70 random cases, two searches that were at least as thorough as this one differed by over 0.05 eV in five (by up to 1.2 eV, or about 50%), and in a sixth only one of them found a minimum with the molecule whole. So a lower structure is missed in a few per cent or more. In 25 cases, 1.3 to 2 times the area moved the energy by 0.02 eV on average (1%), and 0.19 at most. On ten metallic faces two more held layers moved CO's and O's energies by 0.06 eV on average (2%), and by 0.13 at most.", "adsorption_energy_eV": {"r²SCAN+rVV10": -1.74, "rev-vdW-DF2": -1.51, "vdW-DF2": -0.93}, "agreement": "The 3 functionals agree on the sign. They span 0.81 eV, or 47% of r²SCAN+rVV10's value.", "lower_product_from_another_start": {"about": "So in r²SCAN+rVV10 the whole adsorbate is at best metastable. The barrier to this wasn't calculated and may be high, and other products may lie lower.", "binding": "It is split into C11H13Hf (bonded to the surface's O) and CH3 (bonded to the surface's Ru). Within the adsorbate 1 Hf–C bond opened.", "energy_from_the_same_zero_eV": {"r²SCAN+rVV10": -2.64, "rev-vdW-DF2": -2.26, "vdW-DF2": -1.8}}, "log10_of_the_desorption_rate_per_s": {"about": "Only an estimate, which takes the binding energy for the barrier. Its prefactor of 1e16 per second is assumed, and could be off by two or three powers of ten. Each 0.1 eV of error in the energy is about another, and r²SCAN+rVV10 mostly binds too strongly, so the true rate is probably higher, and may lie outside the range. A reaction may come first.", "150 °C": {"r²SCAN+rVV10": -5, "range_over_the_functionals": [-5, 5]}, "300 °C": {"r²SCAN+rVV10": 1, "range_over_the_functionals": [1, 8]}}, "in_r²SCAN+rVV10": {"geometry": {"about": "A bond here is a distance within 0.4 Å of the sum of two covalent radii, or 0.3 Å with H.", "binding": "1 of its C is bonded to 1 Ru of the surface. Within the adsorbate 1 Hf–H bond formed.", "bonds_to_the_surface": {"adsorbate C (which had bonds to 3 H and 1 Hf) to surface Ru": {"ang": [2.15], "bond_index_ICOBI": [0.48]}}, "height_of_its_lowest_C_over_the_outermost_O_ang": 0.94, "its_most_changed_bonds_free_and_adsorbed_ang": {"Hf–C": [[2.242, 2.349], [2.525, 2.465], [2.534, 2.496], [2.493, 2.528]], "C–H": [[1.096, 1.113], [1.079, 1.084], [1.079, 1.083], [1.079, 1.082]]}, "largest_move_in_the_slab_but_for_H_ang": {"Ru": 0.03}, "shortest_distance_to_its_periodic_images_ang": 4.93}, "parts_of_the_energy_eV": {"straining_the_slab": 0.04, "straining_the_adsorbate": 1.32, "between_its_periodic_images_without_the_slab": -0.01, "joining_the_two_in_those_shapes": -3.09}, "rVV10's_term_within_the_whole_eV": -0.8, "bader_charges_e": {"net_on_the_adsorbate's_atoms": 0.3, "at_its_closest_bonds_before_and_after": {"adsorbate C (which had bonds to 3 H and 1 Hf)": [-0.46, -0.47], "surface Ru": [-0.01, 0.13]}}, "dipole_of_the_free_adsorbate_debye": 1.79, "work_function_clean_and_covered_eV": [5.29, 3.45], "d_band_centre_of_the_clean_site_from_the_fermi_level_eV": {"Ru": -1.64}, "other_relaxed_structures": [{"binding": "Its Hf is bonded to 1 O of the surface; 2 of its H are each bonded to 1 Ru of the surface.", "closest_bonds": ["adsorbate Hf (which had bonds to 12 C) to surface O (which had bonds to 3 Ru), 2.32 Å", "adsorbate H (which had bonds to 1 C) to surface Ru, 2.02 Å"], "energy_from_the_same_zero_eV": -1.61}], "structure": {"about": "In Å, from the slab's nearest atom, with z along the outward normal.", "cell_ang": [[10.788, 0.0, 0.0], [-5.394, 9.343, 0.0], [0.0, 0.0, 28.0]], "adsorbate": ["Hf -0.37 -0.25 4.46", "C -1.31 2.10 4.44", "C -2.32 1.26 3.90", "C -2.73 0.36 4.90", "C -2.00 0.65 6.08", "C -1.12 1.72 5.79", "H -0.78 2.86 3.90", "H -2.68 1.30 2.88", "H -3.49 -0.40 4.78", "H -2.10 0.15 7.03", "H -0.42 2.17 6.48", "C -0.25 -2.07 6.11", "C -1.27 -2.45 5.19", "C -0.66 -2.70 3.95", "C 0.74 -2.49 4.09", "C 0.99 -2.11 5.43", "H -0.39 -1.83 7.15", "H -2.32 -2.53 5.41", "H -1.16 -2.99 3.03", "H 1.48 -2.60 3.31", "H 1.95 -1.88 5.85", "C 1.58 0.73 4.97", "H 1.59 1.77 4.61", "H 2.41 0.20 4.48", "H 1.81 0.76 6.04", "C 0.01 0.01 2.15", "H -0.95 -0.53 2.33", "H 0.91 -0.56 2.43", "H 0.01 1.07 2.43"], "nearest_atoms_of_the_slab": ["Ru 0.00 0.00 0.00", "O -2.68 -1.55 1.22", "O 0.00 3.11 1.21", "O 2.70 -1.56 1.21", "Ru -2.71 0.08 0.05", "Ru -1.27 -2.39 0.05", "Ru 1.28 -2.39 0.05", "Ru 1.44 2.30 0.06", "Ru -1.43 2.30 0.05", "Ru 2.71 0.09 0.06", "Ru -3.96 2.29 0.06", "Ru 0.00 -4.58 0.07", "O -5.39 3.11 1.20", "Ru -2.70 -4.67 -0.03"]}}, "as_the_other_functionals_relaxed_it": {"rev-vdW-DF2": {"lattice_longer_by_percent": 0.5, "bond_from_its_C_to_Ru_ang": 2.16}, "vdW-DF2": {"lattice_longer_by_percent": 3.6, "binding": "1 of its C is bonded to 1 Ru of the surface.", "bond_from_its_C_to_Ru_ang": 2.29}}, "orbital_levels_from_the_vacuum_eV": {"about": "An empty level within 1.2 eV of the vacuum is left out.", "r²SCAN+rVV10": {"free_adsorbate": {"highest_filled": -5.95, "lowest_empty": -1.53}}}, "runs_below": "They are those on the slab with its adsorbate, and any that ran out of memory. The references' had like inputs, and are left out with their warnings. The first steps were stopped after six on purpose, which the DFT code can call a failure.", "run_times": ["relaxations with a learned potential, and not DFT (97 atoms): 39 s on one shared H100.", "search for poses with the learned potential PET-MAD-S 1.6.0 and D3, 2 runs (97 atoms): 1,156 to 1,274 s each on 16 vCPUs (AMD EPYC).", "r²SCAN+rVV10 first steps from several poses in the DFT code, 5 runs (97 atoms): 461 to 1,088 s each on 8 vCPUs (AMD EPYC).", "r²SCAN+rVV10 relaxation, 8 runs (97 atoms): 454 to 1,116 s each on 8 vCPUs (AMD EPYC, Intel Xeon).", "run in the DFT code that needed more memory: 785 s on 8 vCPUs (AMD EPYC).", "r²SCAN+rVV10 single point (97 atoms): 580 s on 16 vCPUs (AMD EPYC).", "r²SCAN+rVV10 single point, 4 runs (97 atoms): 572 to 727 s each on 8 vCPUs (AMD EPYC).", "rev-vdW-DF2 relaxation, 2 runs (97 atoms): 562 to 1,156 s each on 8 vCPUs (AMD EPYC).", "rev-vdW-DF2 single point, 2 runs (97 atoms): 165 to 176 s each on 8 vCPUs (AMD EPYC).", "vdW-DF2 relaxation, 2 runs (97 atoms): 816 to 1,012 s each on 8 vCPUs (AMD EPYC).", "vdW-DF2 single point, 2 runs (97 atoms): 185 to 186 s each on 8 vCPUs (AMD EPYC)."]}